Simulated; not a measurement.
{"formula": "BaInOsO6", "space_group": "P312", "property": "electric field gradients and quadrupole couplings", "method": {"name": "r²SCAN", "program": "dft", "known_error": "These runs use the DFT code's usual PAW data, as the ground state did."}, "notes": ["The gradients are for atoms at rest. Vzz is the tensor's principal value of largest size. A coupling is the size of eQVzz/h, for the isotope's tabulated quadrupole moment Q (Stone, IAEA, INDC(NDS)-0833, 2021).", "Spin–orbit coupling is left out, which can move the gradients at and beside In and Os. In our tests it moved some heavy elements' by next to nothing, and Bi's in Bi₂Se₃ by over half.", "We haven't compared a gradient at Os with measurement, so the known error doesn't cover it.", "The gradient at Os depends on how its open d shell is filled, which spin–orbit coupling, left out here, can change. In our tests on four salts of Fe with nearly degenerate d orbitals, the splittings were mostly 1.6 to 3 times too large.", "The remaining notes are on the crystal's structure and ground state.", "The magnetic orders were compared without spin–orbit coupling, which is strong on Os, and can change which is lowest.", "r²SCAN can choose the wrong magnetic order, or give one to a crystal that really has none."], "caution": "The crystal's structure or ground state is in some doubt; see the notes after the results.", "values": {"sites": {"Ba": {"Vzz_1e21_V_per_m2": 0.94, "asymmetry": 0.0, "isotope": "137Ba", "quadrupole_coupling_size_MHz": 5.36, "highest_NQR_line_MHz": 2.68}, "In": {"Vzz_1e21_V_per_m2": 4.47, "asymmetry": 0.14, "isotope": "115In", "quadrupole_coupling_size_MHz": 83.5, "highest_NQR_line_MHz": 13.9}, "Os": {"Vzz_1e21_V_per_m2": -39.3, "asymmetry": 0.21, "Vzz_axis": "along c", "isotope": "189Os", "quadrupole_coupling_size_MHz": 817, "highest_NQR_line_MHz": 411}, "O": {"Vzz_1e21_V_per_m2": 5.54, "asymmetry": 0.73, "isotope": "17O", "quadrupole_coupling_size_MHz": 3.43, "highest_NQR_line_MHz": 0.947}}}, "structure": {"cell": {"a": 5.49, "c": 5.488}, "sites": [["Ba", "1a", 0, 0, 0], ["In", "1d", "1/3", "2/3", 0.5], ["Os", "1f", "2/3", "1/3", 0.5], ["O", "6l", 0.4125, 0.0352, 0.7004]], "relaxed_in": "r²SCAN", "starting_structure": "a calculated one from the Alexandria database"}, "ground_state": {"method": "r²SCAN", "program": "dft", "energy_above_hull_meV_per_atom": 75, "magnetic_order": "antiferromagnetic"}, "notes_on_the_results": {"notes": ["By Löwdin's projections in the DFT code, Os's d orbitals hold 5.45 electrons, and dxy + dx²−y² − (dxz + dyz)/2 − dz² is −0.29, with z along the axis of Vzz. These counts move charge from anions to cations, so they compare only between sites with like neighbours, and to about 0.03 electron. A positive imbalance makes Vzz more positive, but uneven p orbitals, which aren't counted, often outweigh it.", "The gradients are those of the magnetic state, whose order, uneven filling of the orbitals or slight distortion can give a site a gradient or an asymmetry that the structure's symmetry forbids. Where it makes a site's atoms differ, the largest is given. Vzz runs from +5.33 to +5.54 at O. An NQR line leaves out the hyperfine field of that order, which would split it.", "The remaining notes are on the crystal's structure and ground state.", "In its magnetic order, a distortion shifts atoms by up to 0.01 Å, which is averaged out in the structure that is given.", "Without a U, the gap in r²SCAN of a compound with moments on an open d shell can be several times too narrow."]}, "run_times": {"this_property": ["r²SCAN single point with electric field gradients (18 atoms, 384 k-points, spin-polarised): 2.5 min on 16 vCPUs (Intel Xeon).", "r²SCAN single point (18 atoms, 384 k-points, spin-polarised): 1.8 min on 16 vCPUs (Intel Xeon).", "Together these used 69 vCPU-minutes."]}}